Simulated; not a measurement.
{"formula": "K2SrVB5O12", "space_group": "P2_1", "property": "orbital make-up of the electronic states", "method": {"name": "r²SCAN, with Löwdin's projections of the states", "program": "our DFT code", "known_error": "In our tests on 61 crystals, our DFT code and VASP agreed within 0.05 eV on a centre and 1 point on a share nine times in ten, but another choice of orbitals often changes a share by 10 to 60% of itself, and typically moves a centre by 0.1 eV, or by 0.3 for an early metal's d and 0.7 for a metal's p."}, "notes": ["Our DFT code projects the states on free atoms' orbitals, made orthogonal by Löwdin's method, and our own script averages over energy, so counts and shares are approximate.", "A shell's centre is the mean energy of the middle 80% of its filled states, over all its element's atoms, and its marks are the means around their 10% and 90% points. Its count includes its share of the bonds, so a formally empty shell has one too.", "What a shell has below the lowest energy that is counted, as in the 2s bands of N, O and F, is left out, so its count can be short.", "Energies are from the valence-band top, and states are counted down to −12 eV, or −17 for K 3p. A shell may have gaps between its marks, so its centre is a mean and needn't be a level. Weight in a distant band can pull a mark far out, and the centre too.", "The shares of the highest filled and the lowest empty state are means over any states that are degenerate with them. Those within 0.3 eV can differ, since a flatter band nearby can outweigh that state.", "The rest of the states lies in shells that aren't named, such as most elements' outer s, or in no orbital, as between the atoms. Most metals' empty p shells aren't projected on, so their neighbours' counts and shares take in part of that weight.", "The empty d shell of Sr is projected on for the shares, and not for the counts.", "The d shell of Sr is wide enough to take in part of the neighbours' states, so its weight in the filled states can be too high.", "The remaining notes are on the crystal's structure and ground state.", "In a chromate or an alkali metal's vanadate, the gap in r²SCAN can be too wide, as four were by 15 to 23% in our tests."], "values": {"filled_shells": {"K 3p": {"electrons_per_atom": 6.0, "centre_eV": -11.07, "lower_mark_eV": -11.3, "upper_mark_eV": -10.9}, "V 3d": {"electrons_per_atom": 3.0, "centre_eV": -2.46, "lower_mark_eV": -3.6, "upper_mark_eV": -1.8}, "B 2p": {"electrons_per_atom": 1.1, "centre_eV": -5.11, "lower_mark_eV": -7.5, "upper_mark_eV": -2.4}, "O 2p": {"electrons_per_atom": 4.9, "centre_eV": -2.54, "lower_mark_eV": -6.7, "upper_mark_eV": -0.5}}, "shares_within_0.3_eV_of_the_valence_band_top_percent": {"O 2p": 97, "Sr 4d": 1, "the rest": 2}, "shares_within_0.3_eV_of_the_conduction_band_bottom_percent": {"V 3d": 67, "O 2p": 26, "B 2p": 1, "Sr 4d": 1, "the rest": 4}, "shares_of_the_highest_filled_state_percent": {"O 2p": 98, "the rest": 2}, "shares_of_the_lowest_empty_state_percent": {"V 3d": 66, "O 2p": 25, "Sr 4d": 2, "B 2p": 2, "the rest": 4}}, "structure": {"cell": {"a": 6.633, "b": 8.405, "c": 9.981, "beta": 99.67}, "sites": [["K", "2a", 0.0976, 0, 0.4045], ["K", "2a", 0.1678, 0.5898, 0.2522], ["Sr", "2a", 0.432, 0.4666, 0.9724], ["V", "2a", 0.3382, 0.2579, 0.6934], ["B", "2a", 0.0209, 0.7773, 0.9065], ["B", "2a", 0.1222, 0.013, 0.072], ["B", "2a", 0.2787, 0.7741, 0.7425], ["B", "2a", 0.3393, 0.2239, 0.2], ["B", "2a", 0.4788, 0.7621, 0.5623], ["O", "2a", 0.0456, 0.6087, 0.9575], ["O", "2a", 0.0918, 0.7908, 0.7757], ["O", "2a", 0.127, 0.1644, 0.6251], ["O", "2a", 0.1469, 0.8724, 0.0102], ["O", "2a", 0.1945, 0.3242, 0.1137], ["O", "2a", 0.2724, 0.4427, 0.7303], ["O", "2a", 0.2886, 0.0559, 0.1678], ["O", "2a", 0.2921, 0.7818, 0.6051], ["O", "2a", 0.3454, 0.2511, 0.3463], ["O", "2a", 0.4509, 0.1742, 0.8426], ["O", "2a", 0.4542, 0.7552, 0.8373], ["O", "2a", 0.4737, 0.7583, 0.425]], "relaxed_in": "r²SCAN", "starting_structure": "a measured one from the Crystallography Open Database"}, "ground_state": {"method": "r²SCAN", "program": "our DFT code", "energy_above_hull_meV_per_atom": 0, "magnetic_order": "none"}, "notes_on_the_results": {"notes": ["The highest energy at which K 3p holds most of the states is −10.88 eV, and the next band begins 1.85 eV above that."]}, "run_times": {"this_property": ["Our DFT code, r²SCAN single point with density of states, 2 runs (42 atoms, 36 k-points, 378-point k-mesh for the density of states): 3.1 to 3.4 min each on 16 vCPUs (AMD EPYC).", "Of these, the runs added for the analysis of the shells (methods run: r²SCAN) used 54 vCPU-minutes.", "Of these, the runs added for the analysis of the band edges (methods run: r²SCAN) used 50 vCPU-minutes.", "A calculation may also rest on runs that weren't added for it."]}}